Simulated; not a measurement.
{"material": "amorphous SiO₂/largely crystalline HfO₂ with an oxide layer of 75% Tl and 25% Lu", "family": "dipole layers between amorphous silica and largely crystalline hafnia", "design": {"dopant": "Tl", "codopant": "Lu", "share": 25}, "added_cations_1e14_per_cm2": {"Lu": 1.81, "Tl": 5.44}, "method": "Learned potentials made this structure. NEP89 quenched the two films, and PET-MAD relaxed them, and then, with every mass set to 25 u, melted the middle of the stack at 5000 K, held it at 3200 K for 4.5 ps, cooled it to 1400 K in 9 ps and then to 100 K, and relaxed it. r²SCAN at 500 eV (PAW, Γ point, dipole correction) then relaxed it for up to 12 steps, towards 0.12 eV/Å. Atoms tagged 0 stayed where the potentials put them, and those tagged 2 moved as one body. The undoped stacks' and crystalline oxides' values were calculated beforehand in the DFT code, with the same PAW files. A threshold shift is the vacuum step of a blank, which is the same stack with a layer of HfO₂, less this stack's.", "check_against_measurements": "This method missed its check: for six elements, differences between mean shifts were 0.32 V off, where 0.25 was allowed and predicting no change gives 0.44. That supports a large change's direction, and not its size. The other quantities are unchecked. No measured shift was compared for Lu. No measured shift was compared for Tl.", "limits": "There is no silicon channel, gate metal or fixed charge, and the layer was put at the interface by hand. The potentials have no explicit long-range electrostatics. PET-MAD's energies favour large dipoles more than r²SCAN's do, so it probably exaggerates differences between layers. The slab's free faces can set its gap. The melt's height is fixed by an assumed volume for each oxide, which the added thickness mostly repeats.", "note": "This is one small glass. Its step scatters from glass to glass by 0.6 to 1.2 V, depending on the layer, so only the mean of many is a prediction. A state's shares are as the DFT code divides it among the atoms, and another division would give other shares.", "zero_of_the_shifts": "The blank only adds HfO₂ to HfO₂, which should shift nothing, yet its vacuum step lies 0.26 ± 0.05 V from that of the stack with no layer, for an unknown cause. So the zero of these shifts is unsure by about that much, and those from the blank were mostly more negative than the measured ones.", "threshold_shift_of_all_cells_V": {"mean": -0.872, "standard_error": 0.071, "cells": 125, "mean_from_the_stack_with_no_layer": -0.607}, "r2SCAN": {"vacuum_step_hafnia_less_silica_eV": -0.94, "slab_gap_eV": 3.389, "highest_filled_state_shares": {"O": 0.94, "Si": 0.04, "Hf": 0.0, "Lu": 0.0, "Tl": 0.02}, "lowest_empty_state_shares": {"O": 0.28, "Si": 0.01, "Hf": 0.07, "Lu": 0.03, "Tl": 0.62}, "threshold_shift_V": -0.609, "largest_force_left_eV_per_angstrom": 0.649, "dopants": {"Lu": {"effective_coordination_number": 5.74, "oxygen_bond_angstrom": 2.223, "share_of_its_oxygens_on_Si": 0.33, "share_of_its_oxygens_on_Hf": 0.83}, "Tl": {"effective_coordination_number": 3.01, "oxygen_bond_angstrom": 2.562, "share_of_its_oxygens_on_Si": 0.85, "share_of_its_oxygens_on_Hf": 0.23}}, "Si_O_Si_bridges": 42, "oxygens_on_one_Si": 12, "O_O_bonds": 0}, "structure_from_the_learned_potentials": {"cell_angstrom": [10.5, 10.5, 29.0], "elements": "O O Si O O O O O O O Si O O O Si Si O O Si Si O O Si Si O O Si O Si Si O Si Si Si Si Si O Si Si O Si O Si O O O O O Si O O O O O O Si O O O O O O O Si O O Si O O O O O Hf O O Hf O O O O O Hf Hf Hf O Hf O O O O Hf O O O Hf O O Hf Hf O O O O O O O Hf O O O Hf Hf Hf O O O O O O O O Hf O O O Hf Hf Hf O Hf O Hf O O Hf O O O O Hf Hf Hf O O O O Lu Tl Tl Tl O Tl O Tl Lu O O Tl", "tags": "01011101001011010000100101111100011100000000010100001111011111011111100021121221221111222221221111221121121221112112212122112112122221121122122111111111111111", "positions_angstrom": [[8.918, 8.432, 8.298], [2.993, 0.003, 12.26], [9.775, 1.052, 7.065], [7.499, 9.724, 10.047], [9.164, 6.558, 12.807], [5.417, 0.4, 11.022], [4.837, 8.443, 7.896], [1.303, 1.309, 16.233], [6.283, 1.078, 8.512], [0.777, 1.049, 6.477], [3.496, 8.945, 16.825], [5.702, 6.305, 5.468], [0.722, 0.505, 11.118], [4.94, 6.63, 9.893], [7.134, 6.383, 6.34], [1.423, 0.49, 12.58], [3.78, 4.45, 5.213], [2.109, 9.531, 5.352], [1.842, 8.138, 6.194], [5.511, 2.351, 7.867], [4.92, 8.57, 16.164], [2.535, 3.349, 7.167], [4.111, 5.93, 5.864], [8.637, 3.288, 10.302], [6.579, 3.515, 7.644], [0.16, 8.136, 17.883], [0.424, 1.486, 9.887], [0.616, 10.144, 13.695], [0.437, 2.73, 16.206], [8.67, 8.504, 9.898], [4.159, 5.885, 7.488], [8.142, 3.76, 7.366], [2.794, 3.078, 8.736], [1.897, 3.49, 13.646], [1.628, 5.213, 10.928], [9.082, 5.994, 11.295], [8.94, 2.442, 6.765], [2.239, 0.499, 6.051], [9.228, 8.556, 6.708], [8.087, 7.658, 5.938], [5.133, 6.892, 8.331], [8.111, 5.044, 6.341], [3.501, 2.99, 5.902], [4.367, 2.756, 8.935], [4.866, 2.257, 6.392], [10.146, 2.752, 10.544], [2.849, 6.98, 5.545], [2.607, 6.535, 11.075], [3.508, 9.333, 8.226], [3.264, 0.193, 7.332], [6.653, 6.576, 7.882], [2.259, 8.384, 7.763], [9.771, 8.845, 10.989], [0.11, 5.739, 10.657], [1.573, 4.521, 12.411], [4.091, 9.925, 11.21], [0.204, 7.961, 6.25], [2.32, 4.307, 9.748], [7.591, 2.002, 10.506], [4.801, 5.932, 12.482], [4.446, 8.432, 11.736], [1.589, 2.015, 13.081], [8.663, 4.085, 8.877], [6.735, 0.648, 10.028], [3.413, 9.763, 9.756], [8.184, 6.972, 10.332], [4.216, 6.857, 11.328], [1.852, 1.866, 9.232], [8.346, 4.489, 11.36], [9.102, 10.183, 6.456], [2.8, 1.732, 5.12], [9.939, 0.973, 8.685], [10.435, 8.057, 23.454], [5.116, 0.018, 20.104], [9.345, 2.47, 16.225], [6.934, 2.809, 23.456], [1.613, 5.295, 20.214], [1.688, 4.102, 23.828], [3.435, 1.334, 22.066], [6.761, 7.999, 18.09], [10.433, 9.309, 21.87], [3.435, 2.808, 23.454], [5.291, 1.275, 18.386], [10.396, 9.28, 19.675], [8.618, 10.337, 16.257], [8.643, 6.803, 17.977], [8.685, 1.664, 23.88], [3.435, 6.585, 22.068], [6.936, 6.584, 22.068], [8.683, 9.352, 23.828], [8.685, 5.472, 22.355], [8.704, 10.376, 20.291], [10.436, 6.586, 22.064], [1.684, 1.662, 23.878], [1.773, 1.41, 18.475], [7.104, 5.39, 18.187], [1.696, 2.74, 19.983], [10.432, 4.024, 19.685], [3.435, 8.058, 23.455], [5.184, 1.662, 23.88], [1.762, 0.024, 20.096], [0.78, 3.171, 17.755], [10.434, 1.335, 22.067], [10.334, 5.569, 18.235], [7.092, 10.452, 18.35], [5.185, 6.912, 23.88], [6.868, 9.36, 16.554], [6.934, 9.308, 21.872], [10.434, 4.059, 21.874], [8.74, 7.941, 19.676], [7.004, 9.096, 19.847], [8.55, 1.421, 17.759], [6.936, 8.057, 23.455], [5.119, 7.98, 20.015], [3.466, 10.23, 17.954], [5.181, 4.103, 23.829], [8.681, 4.104, 23.83], [3.287, 7.782, 18.01], [6.935, 1.335, 22.068], [5.286, 2.749, 19.897], [8.687, 6.912, 23.88], [5.185, 0.222, 22.355], [1.664, 7.988, 20.022], [5.722, 0.57, 16.465], [3.434, 4.058, 21.87], [3.52, 3.829, 19.729], [7.052, 3.914, 19.63], [1.684, 0.222, 22.353], [5.23, 5.193, 20.182], [5.184, 5.472, 22.356], [5.184, 9.352, 23.828], [8.683, 0.223, 22.355], [6.934, 4.057, 21.872], [3.293, 5.274, 18.3], [3.451, 9.092, 19.822], [1.683, 9.353, 23.826], [8.941, 2.691, 19.35], [8.709, 5.082, 20.277], [3.435, 9.307, 21.871], [10.435, 2.808, 23.456], [1.605, 6.571, 18.62], [1.684, 5.472, 22.356], [1.684, 6.912, 23.88], [6.856, 2.556, 17.982], [10.426, 0.328, 18.22], [0.906, 3.695, 14.965], [5.173, 6.481, 18.502], [7.898, 5.546, 14.6], [0.973, 7.624, 13.078], [8.481, 9.234, 12.92], [3.428, 3.669, 14.082], [3.942, 5.982, 14.772], [3.545, 2.342, 18.145], [3.949, 1.108, 14.861], [0.257, 9.867, 16.052], [8.284, 7.548, 16.155], [2.229, 9.015, 15.885], [5.229, 3.565, 12.225]]}, "structure_after_r2SCAN": {"cell_angstrom": [10.5, 10.5, 29.0], "elements": "O O Si O O O O O O O Si O O O Si Si O O Si Si O O Si Si O O Si O Si Si O Si Si Si Si Si O Si Si O Si O Si O O O O O Si O O O O O O Si O O O O O O O Si O O Si O O O O O Hf O O Hf O O O O O Hf Hf Hf O Hf O O O O Hf O O O Hf O O Hf Hf O O O O O O O Hf O O O Hf Hf Hf O O O O O O O O Hf O O O Hf Hf Hf O Hf O Hf O O Hf O O O O Hf Hf Hf O O O O Lu Tl Tl Tl O Tl O Tl Lu O O Tl", "tags": "01011101001011010000100101111100011100000000010100001111011111011111100021121221221111222221221111221121121221112112212122112112122221121122122111111111111111", "positions_angstrom": [[8.918, 8.432, 8.298], [3.194, 0.246, 12.16], [9.775, 1.052, 7.065], [7.542, 9.753, 10.031], [9.49, 6.57, 12.771], [5.524, 0.485, 11.008], [4.837, 8.443, 7.896], [2.42, 1.551, 15.86], [6.283, 1.078, 8.512], [0.777, 1.049, 6.477], [4.654, 9.209, 16.382], [5.702, 6.305, 5.468], [0.796, 0.479, 11.084], [4.998, 6.652, 9.893], [7.134, 6.383, 6.34], [1.614, 0.542, 12.486], [3.78, 4.45, 5.213], [2.109, 9.531, 5.352], [1.842, 8.138, 6.194], [5.511, 2.351, 7.867], [6.072, 8.758, 15.754], [2.535, 3.349, 7.167], [4.111, 5.93, 5.864], [8.726, 3.319, 10.31], [6.579, 3.515, 7.644], [1.44, 8.38, 17.476], [0.45, 1.468, 9.875], [1.035, 10.064, 13.615], [1.39, 2.846, 15.97], [8.683, 8.537, 9.894], [4.159, 5.885, 7.488], [8.142, 3.76, 7.366], [2.794, 3.078, 8.736], [2.235, 3.508, 13.295], [1.709, 5.339, 10.787], [9.243, 6.042, 11.255], [8.94, 2.442, 6.765], [2.239, 0.499, 6.051], [9.228, 8.556, 6.708], [8.087, 7.658, 5.938], [5.133, 6.892, 8.331], [8.111, 5.044, 6.341], [3.501, 2.99, 5.902], [4.367, 2.756, 8.935], [4.866, 2.257, 6.392], [10.224, 2.762, 10.524], [2.849, 6.98, 5.545], [2.664, 6.655, 10.971], [3.508, 9.333, 8.226], [3.264, 0.193, 7.332], [6.653, 6.576, 7.882], [2.259, 8.384, 7.763], [9.873, 8.905, 10.876], [0.188, 5.802, 10.468], [1.648, 4.609, 12.239], [4.212, 10.016, 11.154], [0.204, 7.961, 6.25], [2.384, 4.372, 9.655], [7.699, 2.021, 10.476], [4.845, 6.041, 12.433], [4.522, 8.535, 11.704], [1.576, 2.084, 12.975], [8.663, 4.085, 8.877], [6.82, 0.687, 10.009], [3.475, 9.817, 9.736], [8.229, 7.02, 10.404], [4.248, 6.973, 11.306], [1.873, 1.866, 9.227], [8.5, 4.538, 11.368], [9.102, 10.183, 6.456], [2.8, 1.732, 5.12], [9.939, 0.973, 8.685], [11.657, 8.388, 22.993], [6.198, 0.364, 19.72], [10.366, 2.423, 16.131], [8.157, 3.14, 22.996], [2.864, 5.568, 19.775], [2.91, 4.433, 23.368], [4.657, 1.665, 21.606], [8.085, 8.192, 17.545], [11.656, 9.639, 21.41], [4.657, 3.138, 22.994], [6.428, 1.594, 18.014], [11.659, 9.48, 19.263], [9.764, 10.325, 16.191], [9.849, 6.859, 17.654], [9.907, 1.994, 23.42], [4.657, 6.916, 21.608], [8.158, 6.915, 21.608], [9.906, 9.683, 23.368], [9.908, 5.802, 21.895], [9.893, 10.719, 19.711], [11.658, 6.917, 21.604], [2.906, 1.992, 23.418], [2.994, 1.69, 18.103], [8.252, 5.549, 17.735], [2.923, 3.016, 19.609], [11.655, 4.279, 19.276], [4.657, 8.389, 22.995], [6.407, 1.992, 23.419], [3.021, 0.295, 19.687], [1.854, 3.357, 17.456], [11.657, 1.666, 21.607], [11.623, 5.795, 17.816], [8.025, 10.658, 17.992], [6.408, 7.242, 23.42], [7.871, 9.773, 16.107], [8.156, 9.638, 21.411], [11.656, 4.39, 21.413], [9.99, 8.201, 19.279], [8.245, 9.249, 19.392], [9.734, 1.423, 17.796], [8.158, 8.388, 22.995], [6.379, 8.289, 19.502], [4.67, 10.5, 17.507], [6.403, 4.433, 23.368], [9.904, 4.435, 23.37], [4.47, 8.074, 17.587], [8.157, 1.666, 21.608], [6.437, 3.062, 19.507], [9.91, 7.242, 23.42], [6.407, 0.552, 21.895], [2.898, 8.248, 19.63], [6.833, 0.912, 16.027], [4.657, 4.389, 21.41], [4.703, 4.146, 19.297], [8.243, 4.156, 19.244], [2.906, 0.553, 21.892], [6.436, 5.52, 19.736], [6.407, 5.803, 21.896], [6.406, 9.683, 23.368], [9.906, 0.554, 21.895], [8.157, 4.388, 21.412], [4.51, 5.559, 17.842], [4.676, 9.394, 19.388], [2.905, 9.683, 23.366], [10.128, 2.962, 19.16], [9.916, 5.459, 19.763], [4.657, 9.637, 21.411], [11.657, 3.139, 22.996], [2.844, 6.844, 18.192], [2.906, 5.803, 21.896], [2.906, 7.242, 23.42], [8.107, 2.704, 17.739], [11.723, 0.53, 17.894], [1.62, 3.91, 14.766], [6.393, 6.756, 18.002], [8.023, 5.839, 14.6], [1.209, 6.921, 13.932], [9.182, 9.261, 12.986], [3.818, 3.532, 13.406], [4.369, 5.728, 14.711], [4.708, 2.669, 17.718], [4.828, 1.302, 14.303], [1.369, 10.028, 15.773], [9.752, 7.107, 15.721], [3.399, 9.337, 15.444], [5.429, 3.869, 11.539]]}, "run_times": ["melt and quench of 2 cells with the learned potential PET-MAD, 64 runs (158 atoms): 1,978 to 5,809 s each on 4 vCPUs (AMD EPYC, Intel Xeon).", "r²SCAN relaxation, 126 runs (158 atoms): 113 to 1,008 s each on 16 vCPUs (AMD EPYC, Intel Xeon).", "HSE06 single point, 3 runs (158 atoms): 393 to 486 s each on 16 vCPUs (AMD EPYC)."]}